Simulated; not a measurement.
{"material": "amorphous B₇₅C₂₅ at 2.487 g/cm³", "family": "covalent amorphous films", "design": {"base": "B", "second": "C", "second_percent": 25, "third": null, "third_percent": 0, "fourth": null, "fourth_percent": 0, "packing": 93}, "nominal_atomic_percent": {"B": 75.0, "C": 25.0}, "method": "One cell of this glass, which learned potentials quenched from the melt and DFT then relaxed. One cell's values scatter about the glass's. Springs hindered gas molecules from forming while it was hot, and where there is Si they also hinder any O from bonding to C or H. The density is an input. So fast a quench leaves far more dangling bonds than a real film has, and the composition may really crystallise or unmix. VASP then calculated the cells in r²SCAN+rVV10 at one k-point, without spin. A cell counts as relaxed if no force is over 0.15 eV/Å. A learned potential proposes how the ions follow a strain or a field, and directions in which it slides are pinned. That can leave one cell's modulus a fifth too high. The moduli are Voigt's averages, an upper bound. Neighbours are counted within 0.4 Å of the sum of their covalent radii but not across four-membered rings, and their means are over the atoms other than hydrogen. The mean bond length averages each kind of bond's median, and leaves out bonds to hydrogen. The formation energy is from the elements' crystals and molecules, whose runs had their own cutoff and k-meshes, with no correction. The electrons' responses are plain r²SCAN's. The spectrum is of independent electrons on a finer mesh, with the empty bands raised by HSE06's shift. The index is at 633 nm, from ε∞ in a finite field, with that spectrum's dispersion. A defect's absorption can pull a cell's index below √ε∞.", "check_against_measurements": {"summary": "Against measurements on deposited films, at their measured densities, this method's mean error, and its root-mean-square error in a change, were: Young's modulus 15% high and 31% (9 cases, and 4 with no value); index 31% high and 76% (10 cases, and 7 with no value); dielectric constant κ 4% low and 23% (13 cases, and 1 with no value). Over amorphous materials of all sorts, they were 1% high and 2% for 50 bond lengths, and 1% high and 13% for 53 coordination numbers. The index did no better than predicting no change. No formation energy or thermal conductivity was compared.", "properties": {"Young's modulus": {"bar": "missed, with an error in a change of 31%, against a bar of 22% and 143% for predicting no change", "least_change_taken_as_resolved": "37%"}, "dielectric constant κ": {"bar": "missed, with an error in a change of 23%, against a bar of 15% and 40% for predicting no change", "least_change_taken_as_resolved": "27%"}, "mean bond length": {"bar": "missed, with an error in a change of 2.7% among films, against a bar of 2% and 22% for predicting no change", "least_change_taken_as_resolved": "4%"}, "mean coordination number": {"bar": "missed, with an error in a change of 13% (15% among films), against a bar of 10% and 69% for predicting no change", "least_change_taken_as_resolved": "17%"}}, "failed": {"refractive index": "an error in a change of 76%, against a bar of 3.5% and 18% for predicting no change"}}, "atoms_in_the_cell": {"B": 74, "C": 25}, "density_g_per_cm3": 2.487, "youngs_modulus_gpa": 392.232, "mean_coordination": 5.131, "mean_bond_length_angstrom": 1.73, "formation_energy_ev_per_atom": 0.231, "pressure_gpa": -3.579, "bulk_modulus_gpa": 220.93, "shear_modulus_gpa": 162.873, "hse06_gap_between_levels_at_gamma_ev": 0.791, "failures": ["It gave no response to a field. The electrons didn't reach self-consistency."], "structure_from_the_learned_potential": {"cubic_cell_side_angstrom": 9.023, "positions_angstrom": {"B": [[3.317, 3.222, 6.251], [5.02, 1.19, 8.21], [6.459, 0.402, 8.917], [0.559, 1.064, 2.774], [5.871, 6.661, 3.831], [6.778, 6.236, 8.869], [7.586, 1.267, 2.712], [3.254, 3.262, 7.96], [8.556, 0.174, 5.239], [8.373, 5.647, 0.471], [6.165, 0.172, 5.722], [7.071, 2.918, 0.782], [0.94, 0.161, 4.258], [0.837, 1.283, 5.637], [2.842, 4.935, 8.498], [4.2, 6.494, 2.887], [1.78, 1.689, 4.162], [1.393, 5.682, 6.169], [8.815, 1.232, 0.646], [3.938, 0.033, 7.439], [1.569, 5.898, 1.565], [3.102, 7.962, 3.101], [0.241, 7.831, 1.543], [4.393, 2.038, 2.721], [0.591, 2.992, 5.337], [2.876, 2.822, 2.427], [2.038, 4.038, 5.537], [7.085, 8.322, 7.033], [8.347, 0.004, 3.565], [8.512, 4.631, 3.142], [3.092, 4.458, 2.305], [5.561, 3.547, 0.177], [8.071, 2.121, 5.591], [3.855, 6.139, 7.278], [5.205, 3.193, 4.49], [6.546, 1.071, 7.247], [0.077, 1.793, 7.843], [1.563, 3.49, 7.925], [6.956, 5.762, 1.577], [8.479, 3.865, 0.241], [1.262, 6.618, 4.543], [7.156, 3.428, 8.116], [3.268, 8.7, 1.517], [6.059, 4.841, 8.021], [4.967, 1.209, 6.386], [3.274, 8.777, 4.605], [0.855, 3.736, 3.727], [3.459, 1.897, 1.092], [4.953, 4.956, 4.069], [7.127, 0.858, 4.476], [3.528, 1.593, 4.235], [4.181, 4.444, 7.325], [6.046, 5.52, 5.326], [4.474, 8.62, 5.826], [5.024, 8.463, 8.838], [2.176, 5.145, 4.298], [5.482, 5.37, 0.741], [7.735, 5.137, 5.19], [4.856, 7.556, 7.249], [8.226, 3.552, 4.443], [0.594, 8.397, 7.317], [7.878, 5.032, 7.95], [3.264, 7.539, 8.184], [8.827, 6.558, 5.662], [8.593, 6.294, 3.84], [1.271, 7.156, 8.263], [5.725, 7.598, 5.295], [6.169, 4.047, 1.79], [1.671, 2.263, 1.219], [4.209, 0.358, 3.1], [4.752, 7.932, 3.756], [2.304, 0.364, 8.09], [0.965, 5.496, 3.138], [7.009, 2.455, 3.875]], "C": [[0.607, 6.673, 0.602], [2.96, 5.343, 1.036], [3.553, 5.215, 3.589], [5.19, 5.278, 6.672], [8.469, 8.008, 6.318], [4.347, 2.471, 8.918], [4.222, 6.278, 1.251], [4.339, 2.341, 5.453], [8.214, 7.688, 2.769], [1.145, 0.842, 7.16], [7.32, 1.336, 1.073], [7.132, 6.745, 2.826], [1.308, 2.527, 2.84], [7.675, 2.21, 7.155], [3.928, 7.622, 0.611], [5.659, 3.113, 3.041], [2.274, 0.625, 0.692], [8.72, 5.136, 6.567], [6.316, 7.659, 8.253], [0.862, 0.32, 1.355], [0.842, 4.084, 6.588], [7.859, 4.39, 1.687], [2.274, 6.164, 7.47], [0.643, 2.794, 0.086], [1.956, 7.995, 4.225]]}}, "structure_relaxed_by_dft": {"cubic_cell_side_angstrom": 9.023, "positions_angstrom": {"B": [[3.37, 3.254, 6.25], [5.003, 1.187, 8.202], [6.456, 0.426, 8.902], [0.544, 1.077, 2.763], [5.895, 6.613, 3.917], [6.759, 6.235, 8.852], [7.582, 1.304, 2.709], [3.25, 3.211, 7.988], [8.565, 0.157, 5.236], [8.374, 5.679, 0.467], [6.16, 0.211, 5.717], [7.039, 2.919, 0.782], [0.941, 0.157, 4.25], [0.84, 1.296, 5.651], [2.841, 4.938, 8.511], [4.196, 6.482, 2.887], [1.769, 1.671, 4.127], [1.431, 5.696, 6.145], [8.791, 1.282, 0.713], [3.886, 0.039, 7.429], [1.564, 5.874, 1.584], [3.112, 8.005, 3.075], [0.2, 7.858, 1.528], [4.464, 2.014, 2.738], [0.624, 2.979, 5.356], [2.934, 2.753, 2.498], [2.071, 4.09, 5.569], [7.071, 8.326, 7.004], [8.331, 0.01, 3.562], [8.493, 4.617, 3.171], [3.142, 4.371, 2.299], [5.541, 3.544, 0.18], [8.072, 2.159, 5.585], [3.872, 6.091, 7.318], [5.348, 3.368, 4.614], [6.535, 1.092, 7.253], [0.075, 1.851, 7.809], [1.582, 3.48, 7.941], [6.95, 5.776, 1.574], [8.473, 3.871, 0.256], [1.247, 6.62, 4.511], [7.138, 3.422, 8.132], [3.213, 8.698, 1.487], [6.031, 4.855, 8.033], [4.952, 1.246, 6.398], [3.226, 8.861, 4.6], [0.905, 3.78, 3.717], [3.514, 1.833, 1.152], [4.986, 4.908, 3.93], [7.133, 0.883, 4.522], [3.595, 1.644, 4.193], [4.232, 4.412, 7.449], [5.988, 5.23, 5.282], [4.437, 8.661, 5.817], [5.017, 8.448, 8.824], [2.189, 5.128, 4.283], [5.463, 5.378, 0.747], [7.73, 5.142, 5.134], [4.823, 7.541, 7.215], [8.285, 3.544, 4.438], [0.599, 8.378, 7.319], [7.853, 5.007, 7.939], [3.302, 7.485, 8.155], [8.826, 6.541, 5.656], [8.586, 6.295, 3.856], [1.271, 7.14, 8.26], [5.68, 7.691, 5.269], [6.154, 4.065, 1.79], [1.713, 2.234, 1.257], [4.244, 0.334, 3.047], [4.787, 7.893, 3.622], [2.313, 0.439, 8.091], [0.954, 5.512, 3.142], [7.028, 2.475, 3.864]], "C": [[0.626, 6.689, 0.619], [2.955, 5.296, 1.051], [3.562, 5.187, 3.561], [5.166, 5.269, 6.668], [8.478, 7.991, 6.312], [4.343, 2.45, 8.96], [4.212, 6.27, 1.261], [4.374, 2.388, 5.427], [8.174, 7.706, 2.762], [1.107, 0.841, 7.188], [7.283, 1.346, 1.065], [7.117, 6.743, 2.846], [1.293, 2.527, 2.845], [7.661, 2.236, 7.16], [3.916, 7.62, 0.602], [5.647, 3.178, 3.082], [2.231, 0.625, 0.69], [8.681, 5.069, 6.536], [6.289, 7.632, 8.199], [0.802, 0.323, 1.33], [0.865, 4.076, 6.604], [7.854, 4.411, 1.694], [2.259, 6.151, 7.493], [0.633, 2.777, 0.111], [1.958, 7.988, 4.202]]}}, "run_times": ["melt and quenches on learned NEPs in LAMMPS, and an anneal on PET-MAD-S 1.6, 6 runs (99 to 101 atoms): 3,976 to 6,648 s each on 4 vCPUs (AMD EPYC, Intel Xeon).", "r²SCAN+rVV10 relaxation in VASP, 6 runs (99 to 101 atoms): 394 to 711 s each on 16 vCPUs (AMD EPYC, Intel Xeon).", "r²SCAN response to a field in VASP, with no result, 3 runs: 1,580 to 2,939 s each on 16 vCPUs (AMD EPYC, Intel Xeon).", "r²SCAN+rVV10 elastic constants in VASP, 6 runs (99 to 101 atoms): 487 to 1,316 s each on 16 vCPUs (AMD EPYC, Intel Xeon).", "HSE06 levels in VASP, 4 runs (99 to 101 atoms): 51 to 86 s each on 16 vCPUs (AMD EPYC).", "r²SCAN optical spectrum in VASP, 4 runs (99 to 101 atoms): 162 to 529 s each on 16 vCPUs (AMD EPYC, Intel Xeon).", "r²SCAN response to a field in VASP (99 atoms): 614 s on 16 vCPUs (AMD EPYC).", "r²SCAN+rVV10 force constants in VASP (99 atoms): 452 s on 16 vCPUs (Intel Xeon)."]}